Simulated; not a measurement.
{"formula": "La2FeCoSi2", "space_group": "P-4m2", "property": "electric field gradients and quadrupole couplings", "method": {"name": "r²SCAN", "program": "dft", "known_error": "In our tests on 74 crystals, none a known magnet or with a U, 83 quadrupole couplings lay typically 10% from the measured ones, but small ones can be far off, and in four salts with nearly degenerate d orbitals Fe's Mössbauer splittings were mostly 1.6 to 3 times too large."}, "notes": ["The gradients are for atoms at rest. Vzz is the tensor's principal value of largest size. A coupling is the size of eQVzz/h, for the isotope's tabulated quadrupole moment Q (Stone, IAEA, INDC(NDS)-0833, 2021).", "The gradients are those of the magnetic state, whose order, uneven filling of the orbitals or slight distortion can give a site a gradient or an asymmetry that the structure's symmetry forbids. Where it makes a site's atoms differ, the largest is given. An NQR line leaves out the hyperfine field of that order, which would split it.", "The remaining notes are on the crystal's structure and ground state.", "r²SCAN puts the magnetic metals Cr, Fe and Co too low in energy beside many of their compounds, so one that has been made can seem unstable, most of all where that element is among its competing phases.", "r²SCAN can give a metal moments that are too large, or that the real one lacks, and can choose the wrong order."], "caution": "Some of these results are doubtful; see the notes after them.", "values": {"sites": {"La": {"Vzz_1e21_V_per_m2": 2.95, "asymmetry": 0.48, "isotope": "139La", "quadrupole_coupling_size_MHz": 14.7, "highest_NQR_line_MHz": 3.08}, "Fe": {"Vzz_1e21_V_per_m2": -2.68, "asymmetry": 0.0}, "Co": {"Vzz_1e21_V_per_m2": -4.84, "asymmetry": 0.0, "Vzz_axis": "along c", "isotope": "59Co", "quadrupole_coupling_size_MHz": 49.1, "highest_NQR_line_MHz": 10.5}, "Si": {"Vzz_1e21_V_per_m2": -0.95, "asymmetry": 0.92}}}, "structure": {"cell": {"a": 4.076, "c": 7.288}, "sites": [["La", "2g", 0, 0.5, 0.3077], ["Fe", "1a", 0, 0, 0], ["Co", "1b", 0.5, 0.5, 0], ["Si", "2g", 0, 0.5, 0.8418]], "relaxed_in": "r²SCAN", "starting_structure": "a calculated one from the Open Quantum Materials Database"}, "ground_state": {"method": "r²SCAN", "program": "dft", "energy_above_hull_meV_per_atom": 59, "magnetic_order": "ferrimagnetic", "kind_of_order_is_decided_in_this_method": false}, "notes_on_the_results": {"notes": ["By Löwdin's projections, Co's d orbitals hold 7.88 electrons, and dxy + dx²−y² − (dxz + dyz)/2 − dz² is −0.19, with z along the axis of Vzz. These counts move charge from anions to cations, so they compare only between sites with like neighbours, and to about 0.03 electron. A positive imbalance makes Vzz more positive, but uneven p orbitals, which aren't counted, often outweigh it.", "At La, Fe and Si, a coarser mesh of k-points may change the gradient by up to a quarter, or by 0.04 × 10²¹ V/m² where it is small.", "Where the asymmetry is near 1, Vzz's sign and axis say little."]}, "run_times": {"this_property": ["r²SCAN single point with electric field gradients, 2 runs (6 atoms, spin-polarised): 71 s (1,452 k-points) and 1.7 min (3,136 k-points) on 16 vCPUs (AMD EPYC).", "r²SCAN single point (6 atoms, 720 k-points, spin-polarised): 88 s on 4 vCPUs (AMD EPYC).", "Together these used 52 vCPU-minutes."]}}